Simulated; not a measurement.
{"formula": "Na2SO4·8H2O", "space_group": "P-1", "property": "surface energy and band edges", "of": {"face": "(0 0 1)", "terminations": ["2 H, with OH at 0.14 Å beneath it as cut", "O, with H at 0.12 Å and H at 0.53 Å beneath it as cut"]}, "method": {"name": "r²SCAN+rVV10 on a slab", "program": "dft"}, "notes": ["The cut breaks 3.2 Na–O (2.41 to 2.45 Å) bonds per nm², besides 11.1 H···O (1.73 to 1.89 Å) hydrogen bonds, for the two new faces together.", "The slab's two sides differ, so its energy and stress are their means, and any pair of numbers is in the order of the terminations.", "The slab is bare and stoichiometric. A learned potential (PET-OMat) chose its cut.", "The remaining notes are on the crystal's structure and ground state.", "The gap in r²SCAN+rVV10 is typically 20 to 30% too narrow, by our tests."], "caution": "Some of these results are doubtful; see the notes after them.", "values": {"mean_surface_energy_J_per_m2": null, "ionisation_energy_eV": null, "electron_affinity_eV": null}, "structure": {"cell": {"a": 7.857, "b": 8.042, "c": 8.196, "alpha": 85.75, "beta": 85.96, "gamma": 88.37}, "sites": [["Na", "1a", 0, 0, 0], ["Na", "1f", 0.5, 0, 0.5], ["Na", "2i", 0.1353, 0.5915, 0.8183], ["H", "2i", 0.0567, 0.6631, 0.508], ["H", "2i", 0.1132, 0.4024, 0.4046], ["H", "2i", 0.1252, 0.2526, 0.7129], ["H", "2i", 0.1369, 0.1176, 0.456], ["H", "2i", 0.1661, 0.9219, 0.6911], ["H", "2i", 0.1681, 0.9443, 0.391], ["H", "2i", 0.2034, 0.3094, 0.1012], ["H", "2i", 0.2502, 0.2409, 0.9345], ["H", "2i", 0.3021, 0.9147, 0.8178], ["H", "2i", 0.3084, 0.3097, 0.6407], ["H", "2i", 0.4003, 0.0918, 0.1501], ["H", "2i", 0.4178, 0.6605, 0.454], ["H", "2i", 0.4419, 0.6507, 0.9153], ["H", "2i", 0.4643, 0.9092, 0.1698], ["H", "2i", 0.4896, 0.3307, 0.3867], ["H", "2i", 0.4935, 0.4835, 0.8376], ["S", "2i", 0.2124, 0.6688, 0.204], ["O", "2i", 0.0323, 0.3116, 0.4069], ["O", "2i", 0.1075, 0.8236, 0.2147], ["O", "2i", 0.1322, 0.5499, 0.1059], ["O", "2i", 0.1837, 0.8838, 0.805], ["O", "2i", 0.1962, 0.0104, 0.48], ["O", "2i", 0.2199, 0.3226, 0.7305], ["O", "2i", 0.2286, 0.5909, 0.374], ["O", "2i", 0.2284, 0.2048, 0.0512], ["O", "2i", 0.3866, 0.7077, 0.1301], ["O", "2i", 0.4413, 0.5938, 0.8144], ["O", "2i", 0.4843, 0.2895, 0.5027], ["O", "2i", 0.4884, 0.0206, 0.2009]], "relaxed_in": "r²SCAN+rVV10", "starting_structure": "a calculated one from the Materials Project", "slab": {"atoms": 186, "thickness_A": 24.5, "surface_cell": {"a": 7.86, "b": 8.04, "gamma": 88.4}}}, "ground_state": {"method": "r²SCAN+rVV10", "program": "dft", "energy_above_hull_meV_per_atom": 0, "magnetic_order": "none"}, "notes_on_the_results": {"notes": ["As cut, the slab has an electric field inside, from a polar cut or from charge that passes between its sides, and it wasn't relaxed. Another termination of this face needn't have one. Such a field tilts a slab's levels, and makes its energy depend on its thickness. So its figures are unreliable, and none is given as a value."], "on_the_method": {"known_error": "None applies, since it gives no value."}}, "run_times": {"this_property": ["The learned potential PET-OMat, first guess at the structure, which DFT may not use (62 atoms): 19 s on 4 vCPUs (AMD EPYC).", "The learned potential PET-OMat, screening and relaxations of candidate slabs, 5 runs: from 5.5 min (at most 128 atoms, 1 face) to 22 min (at most 128 atoms, 9 faces) on 16 vCPUs, summing to 60 min.", "r²SCAN+rVV10 relaxation in a fixed cell, 3 runs (cell with vacuum, 9 steps): from 48 s (124 atoms, 6 k-points) to 4.0 min (310 atoms, 4 k-points) on 16 vCPUs (AMD EPYC), summing to 6.4 min.", "r²SCAN+rVV10 single point, 18 runs: from 8 s (62 atoms, 3×3×3 k-mesh) to 9.2 min (186 atoms, 49 k-points, cell with vacuum) on 16 vCPUs, summing to 39 min.", "r²SCAN+rVV10 single point with band energies, 3 runs: from 7 s (62 atoms, 16 k-points, bands at 1 k-point) to 4.4 min (310 atoms, 4 k-points, bands at 14 k-points, cell with vacuum) on 16 vCPUs (AMD EPYC), summing to 4.6 min.", "HSE06 single point with band energies (62 atoms, 12 k-points, bands at 2 k-points): 23 s on 16 vCPUs (AMD EPYC).", "HSE06 single point (186 atoms, 4 k-points, cell with vacuum): 3.9 min on 16 vCPUs (AMD EPYC).", "Together these used 31 vCPU-hours.", "These runs were for 6 cuts of its faces together."]}}